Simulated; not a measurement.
{"formula": "LaNiCuAl5", "space_group": "Imm2", "property": "Bader charges", "method": {"name": "r²SCAN, with Bader's analysis of the density", "program": "our DFT code", "known_error": "In our tests on over 100 crystals, our DFT code's and VASP's mean charges of an element differed by 0.01 e in the median, and by about 0.3 e at most, in perchlorates, where our DFT code's match a calculation with all the electrons."}, "notes": ["Sites are numbered by element in the order of the structure's list, and are given only where an element's atoms differ by 0.05 e or more.", "A Bader charge is not an oxidation state: in a salt it's usually smaller, and in an alloy it also counts how the atoms share the space.", "Our own script averages the atoms' charges, and gives any maximum of the density on a bond between two like atoms of a non-metal or metalloid to those atoms.", "Electrons between the atoms, as in an electride, count as an atom's unless the density has a maximum there."], "structure": {"cell": {"a": 4.028, "b": 7.092, "c": 9.655}, "sites": [["La", "2a", 0, 0, 0], ["Ni", "2b", 0, 0.5, 0.2378], ["Cu", "2b", 0, 0.5, 0.7583], ["Al", "2b", 0, 0.5, 0.0018], ["Al", "4d", 0, 0.1836, 0.659], ["Al", "4d", 0, 0.1924, 0.3446]], "relaxed_in": "r²SCAN", "starting_structure": "a calculated one from the Open Quantum Materials Database"}, "values": {"mean_charges_e": {"La": 1.43, "Ni": -3.57, "Cu": -2.92, "Al": 1.01}, "charges_of_unlike_sites_e": {"Al1": 1.12, "Al2": 1.08, "Al3": 0.89}, "mean_basin_volumes_Å3": {"La": 22.5, "Ni": 28.5, "Cu": 26.6, "Al": 12.1}}, "ground_state": {"method": "r²SCAN", "program": "our DFT code", "energy_above_hull_meV_per_atom": 0, "magnetic_order": "none"}, "run_times": {"this_property": ["Our DFT code, r²SCAN single point with Bader charges (8 atoms, 720 k-points): 52 s on 4 vCPUs (Intel Xeon)."]}}